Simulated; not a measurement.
{"material": "Pm-3m Cu₃Au(100) on Fm-3m YP(100)", "family": "joints between two conductors", "design": {"substrate": "YP", "film": "Cu3Au", "fit": 1}, "method": "One abrupt interface between two stoichiometric slabs in vacuum, at 0 K, with the film strained to the substrate. Indices are on the axes of each space group's standard setting. Each crystal was relaxed beforehand in r²SCAN+rVV10 in VASP. The learned potential PET-MAD ranked its faces and endings, and with D3 chose the arrangement, and but for magnetic metals and some other magnets set the film's thinning and inner displacements and each slab's far face, which DFT holds as they are. r²SCAN+rVV10 in our DFT code (PAW, 480 eV, dipole correction) relaxed up to 6 Å on each side of the interface, and the same atoms of each slab alone, for up to three pairs of endings. The values are those of the pair with the highest work of separation less the cost of its two cuts, which is the potential's less what the bare slabs gain in DFT.", "check_against_measurements": {"summary": "The works were compared with published values for 30 pairs. The 6 pairs of solid elements, whose values rest on estimated surface energies, were 0.27 J/m² off (root mean square), but the 24 of a metal on a carbide, nitride or boride, mostly measured as liquid drops and then raised by 28% (the median by which the solid metals' calculated surface energies exceed their liquids' measured surface tensions), were 1.3 J/m² too high on average, and their differences hardly beat predicting none (1.15 against 1.26 J/m²). The work functions of 41 faces, nearly all of elements, were 0.31 eV off, and 0.11 eV too low on average. Works between other compounds, and the distance, are unchecked. About a fifth of the library was added after this comparison: most of its magnets, ordered alloys and semimetals, every crystal of over 24 atoms, and those with Pr, Nd or a noble gas.", "properties": {"work of separation": {"bar": "missed, with an error in a change of 1.18 J/m², against a bar of 0.45 and 1.44 for predicting no change", "least_change_taken_as_resolved": "1.45 J/m²"}, "contact potential": {"bar": "missed, with an error in a change of 0.41 eV, against a bar of 0.30 and 0.82 for predicting no change", "least_change_taken_as_resolved": "0.45 eV"}}}, "warnings": ["Nothing tests how far the two crystals would react in time, or whether this interface could be grown. Other faces, endings or oxygen contents can give very different values."], "caution": "Some of these results are doubtful; see the notes after them.", "substrate": {"formula": "YP", "space_group": "Fm-3m", "lattice_lengths_A": [5.67, 5.67, 5.67], "face": "(100)", "cells_in_the_ending": 1, "outer_planes_before_relaxing": "YP, YP at 2.8 Å", "on_the_relaxed_bare_face": "each element's outermost atom lies at a depth of 0.0 Å for P and 0.1 Å for Y", "bare_work_function_eV": 4.02}, "film": {"formula": "Cu3Au", "space_group": "Pm-3m", "lattice_lengths_A": [3.726, 3.726, 3.726], "face": "(100)", "cells_in_the_ending": 1, "outer_planes_before_relaxing": "Cu₂, CuAu at 1.9 Å", "on_the_relaxed_bare_face": "each element's outermost atom lies at a depth of 0.0 Å for Cu and 1.9 Å for Au", "note": "The lattice lengths are the unstrained crystal's, and the bare levels the strained film's.", "bare_work_function_eV": 4.64}, "fit": "5 cells of Cu₃Au(100) on 4 of YP(100), with [02-1] along [011], in 64.3 Å² and 120 atoms; the film is strained by −3.8% and −3.8% in the plane and +4.5% along its normal", "values": {"work_of_separation_J_per_m2": 2.12, "shortest_distance_across_A": 2.38, "contact_potential_eV": 0.62}, "standard_errors": {"contact_potential_eV": 0.05}, "definitions": {"work_of_separation_J_per_m2": "The energy to part the interface into two relaxed slabs, with the film still strained.", "shortest_distance_across_A": "The shortest distance between an atom of the substrate and one of the film.", "contact_potential_eV": "The film's work function less the substrate's, on the bare faces that join.", "standard_errors": "Rough allowances for tied endings, a field in a slab, charge in r²SCAN's bands or a semimetal's gap on the k-mesh. They aren't statistical, and leave out the method's own error."}, "search": ["the learned potential PET-MAD, with D3's dispersion, relaxed 32 placings of 2 pairs of endings, and has a work of separation of 2.22 J/m² for this one", "YP ends, before relaxing and in one cell of its face, in YP, YP at 2.8 Å", "Cu₃Au ends, before relaxing and in one cell of its face, in Cu₂, CuAu at 1.9 Å"], "other_endings": ["in the same DFT with Cu₃Au ending in CuAu, Cu₂ at 1.9 Å, which ranks 0.43 J/m² behind: contact potential +0.89 eV and work of separation 1.69 J/m², with a bare work function of 4.91 eV for Cu₃Au and Cu–P nearest across (its joined cell's furthest atom, of Cu, moved 0.34 Å)"], "bonding": "shortest distance across 2.38 Å (Cu–P, the film's atom first); contacts within 1.17 times their covalent radii and 0.7 Å of both atoms' shortest: Cu–P 12.4 per nm² at 2.38–2.44 Å, Cu–Y 15.6 per nm² at 2.72–3.00 Å", "structure": {"cell_A": [[8.018, 0.0, 0.0], [0.0, 8.018, 0.0], [0.0, 0.0, 40.32]], "symbols": "Y P Y P Y P Y P Y P Y P Y P Y P Y P Y P Y P Y P Y P Y P Y P Y P Y P Y P Y P Y P Cu Au Cu Cu Cu Au Cu Cu Cu Au Cu Cu Cu Au Cu Cu Cu Au Cu Cu Cu Au Cu Cu Cu Au Cu Cu Cu Au Cu Cu Cu Au Cu Cu Cu Au Cu Cu Cu Au Cu Cu Cu Au Cu Cu Cu Au Cu Cu Cu Au Cu Cu Cu Au Cu Cu Cu Au Cu Cu Cu Au Cu Cu Cu Au Cu Cu Cu Au Cu Cu Cu Au Cu Cu", "substrate_atoms": 40, "positions_from_the_learned_potential_A": [[8.02, 0.0, 6.66], [2.0, 2.01, 6.54], [2.0, 2.01, 9.39], [8.01, 0.0, 9.41], [0.0, 0.0, 12.23], [2.0, 2.0, 12.23], [2.01, 2.0, 15.07], [0.0, 8.02, 15.04], [0.0, 8.01, 17.77], [2.01, 2.0, 17.98], [8.02, 4.01, 6.66], [2.0, 6.02, 6.54], [2.0, 6.02, 9.39], [8.01, 4.01, 9.41], [-0.0, 4.01, 12.23], [2.0, 6.01, 12.23], [2.01, 6.01, 15.07], [0.0, 4.01, 15.06], [0.01, 4.0, 17.8], [2.01, 6.0, 17.97], [4.01, 0.0, 6.66], [6.01, 2.01, 6.54], [6.01, 2.01, 9.39], [4.01, 0.0, 9.41], [4.01, -0.0, 12.23], [6.01, 2.0, 12.23], [6.02, 2.0, 15.07], [4.01, 8.02, 15.06], [4.01, 8.01, 17.81], [6.02, 2.0, 17.98], [4.01, 4.01, 6.66], [6.01, 6.02, 6.54], [6.01, 6.02, 9.39], [4.01, 4.01, 9.41], [4.01, 4.01, 12.23], [6.01, 6.01, 12.23], [6.02, 6.01, 15.07], [4.01, 4.01, 15.04], [4.01, 4.0, 17.76], [6.01, 6.0, 17.98], [4.82, 6.4, 33.62], [5.62, 0.79, 33.78], [6.43, 7.21, 31.81], [4.02, 8.01, 31.81], [4.82, 6.41, 29.87], [5.62, 0.79, 29.87], [6.42, 7.21, 27.94], [4.02, 8.01, 27.94], [4.82, 6.41, 26.0], [5.62, 0.8, 26.0], [6.42, 7.22, 24.09], [4.01, 8.01, 24.06], [4.79, 6.4, 22.18], [5.7, 0.81, 22.15], [6.32, 7.18, 20.05], [4.01, 8.0, 20.49], [6.43, 3.2, 33.62], [7.23, 5.6, 33.78], [0.01, 4.0, 31.81], [5.62, 4.8, 31.81], [6.42, 3.2, 29.87], [7.22, 5.6, 29.87], [0.01, 4.0, 27.94], [5.62, 4.8, 27.94], [6.42, 3.2, 26.0], [7.22, 5.61, 26.0], [0.01, 4.0, 24.06], [5.6, 4.8, 24.04], [6.41, 3.23, 22.18], [7.21, 5.68, 22.15], [0.01, 4.0, 20.49], [5.7, 4.8, 20.07], [1.61, 4.8, 33.62], [2.42, 7.2, 33.78], [3.22, 5.6, 31.81], [0.81, 6.41, 31.81], [1.61, 4.8, 29.87], [2.41, 7.21, 29.87], [3.21, 5.61, 27.94], [0.81, 6.41, 27.94], [1.61, 4.8, 26.0], [2.41, 7.21, 26.0], [3.21, 5.58, 24.04], [0.79, 6.41, 24.08], [1.62, 4.77, 22.18], [2.33, 7.19, 22.16], [3.21, 5.68, 20.07], [0.83, 6.3, 20.04], [3.22, 1.59, 33.62], [4.02, 4.0, 33.78], [4.82, 2.4, 31.81], [2.42, 3.2, 31.81], [3.22, 1.6, 29.87], [4.02, 4.0, 29.87], [4.82, 2.4, 27.94], [2.41, 3.2, 27.94], [3.21, 1.6, 26.0], [4.02, 4.0, 26.0], [4.81, 2.42, 24.04], [2.43, 3.2, 24.04], [3.24, 1.6, 22.18], [4.02, 4.0, 21.95], [4.8, 2.31, 20.06], [2.33, 3.2, 20.07], [0.01, 8.01, 33.62], [0.81, 2.39, 33.78], [1.62, 0.79, 31.81], [7.23, 1.6, 31.81], [0.01, 8.01, 29.87], [0.81, 2.4, 29.87], [1.61, 0.8, 27.94], [7.22, 1.6, 27.94], [0.01, 8.01, 26.0], [0.81, 2.4, 26.0], [1.62, 0.78, 24.08], [7.24, 1.59, 24.08], [0.0, 8.01, 21.71], [0.82, 2.32, 22.16], [1.71, 0.82, 20.04], [7.19, 1.7, 20.05]], "relaxed_positions_A": [[8.02, 0.0, 6.66], [2.0, 2.01, 6.54], [2.0, 2.01, 9.39], [8.01, 0.0, 9.41], [0.0, 0.0, 12.23], [2.0, 2.0, 12.23], [2.01, 2.0, 15.05], [0.0, 8.02, 15.05], [0.0, 8.01, 17.75], [2.01, 2.0, 18.02], [8.02, 4.01, 6.66], [2.0, 6.02, 6.54], [2.0, 6.02, 9.39], [8.01, 4.01, 9.41], [0.0, 4.01, 12.23], [2.0, 6.01, 12.23], [2.01, 6.01, 15.05], [0.0, 4.01, 15.07], [0.0, 4.01, 17.81], [2.01, 6.0, 18.02], [4.01, 0.0, 6.66], [6.01, 2.01, 6.54], [6.01, 2.01, 9.39], [4.01, 0.0, 9.41], [4.01, 0.0, 12.23], [6.01, 2.0, 12.23], [6.01, 2.0, 15.05], [4.01, 8.02, 15.07], [4.01, 8.01, 17.81], [6.02, 2.01, 18.02], [4.01, 4.01, 6.66], [6.01, 6.02, 6.54], [6.01, 6.02, 9.39], [4.01, 4.01, 9.41], [4.01, 4.01, 12.23], [6.01, 6.01, 12.23], [6.01, 6.01, 15.05], [4.01, 4.01, 15.05], [4.01, 4.0, 17.75], [6.01, 6.01, 18.02], [4.82, 6.4, 33.75], [5.62, 0.79, 33.91], [6.42, 7.21, 31.94], [4.02, 8.01, 31.94], [4.82, 6.41, 30.01], [5.62, 0.79, 30.0], [6.42, 7.21, 28.07], [4.01, 8.01, 28.07], [4.82, 6.41, 26.13], [5.62, 0.79, 26.13], [6.42, 7.22, 24.17], [4.01, 8.01, 24.16], [4.78, 6.4, 22.23], [5.71, 0.8, 22.21], [6.3, 7.19, 20.07], [4.01, 8.01, 20.53], [6.42, 3.19, 33.75], [7.22, 5.6, 33.91], [0.01, 4.0, 31.94], [5.62, 4.8, 31.94], [6.42, 3.2, 30.01], [7.22, 5.6, 30.0], [0.0, 4.0, 28.07], [5.62, 4.8, 28.07], [6.42, 3.2, 26.13], [7.22, 5.61, 26.13], [0.0, 4.0, 24.16], [5.6, 4.8, 24.13], [6.42, 3.23, 22.23], [7.21, 5.7, 22.21], [0.01, 4.0, 20.53], [5.69, 4.8, 20.11], [1.61, 4.8, 33.75], [2.41, 7.2, 33.91], [3.22, 5.6, 31.94], [0.81, 6.41, 31.94], [1.61, 4.8, 30.01], [2.41, 7.21, 30.0], [3.21, 5.61, 28.07], [0.81, 6.41, 28.07], [1.61, 4.8, 26.13], [2.41, 7.21, 26.13], [3.21, 5.58, 24.13], [0.79, 6.41, 24.17], [1.61, 4.77, 22.23], [2.32, 7.2, 22.21], [3.22, 5.68, 20.11], [0.82, 6.29, 20.07], [3.22, 1.59, 33.75], [4.02, 4.0, 33.91], [4.82, 2.4, 31.94], [2.41, 3.2, 31.94], [3.21, 1.6, 30.01], [4.01, 4.0, 30.0], [4.82, 2.4, 28.07], [2.41, 3.2, 28.07], [3.21, 1.6, 26.13], [4.01, 4.0, 26.13], [4.81, 2.42, 24.13], [2.43, 3.2, 24.13], [3.24, 1.6, 22.23], [4.01, 4.0, 22.0], [4.81, 2.32, 20.11], [2.33, 3.21, 20.11], [0.01, 8.01, 33.75], [0.81, 2.39, 33.91], [1.61, 0.79, 31.94], [7.22, 1.6, 31.94], [0.01, 8.01, 30.01], [0.81, 2.4, 30.0], [1.61, 0.79, 28.07], [7.22, 1.6, 28.07], [0.0, 8.01, 26.13], [0.81, 2.4, 26.13], [1.61, 0.78, 24.17], [7.23, 1.59, 24.17], [0.0, 8.01, 21.69], [0.82, 2.31, 22.21], [1.73, 0.81, 20.07], [7.2, 1.72, 20.07]], "largest_force_eV_per_A": 0.01}, "notes_on_the_results": {"warnings": ["YP has few states at its Fermi level, which its faces, strain or doping can therefore move, and it's calculated without spin–orbit coupling. On this k-mesh its slab shows a gap of 0.11 eV, within which that level is unsure, and the standard errors allow half of it."]}, "run_times": ["structure search with the learned potential PET-MAD and D3 (120 atoms): 153 s on 16 vCPUs (AMD EPYC).", "r²SCAN+rVV10 relaxation of a slab in our DFT code, 5 runs (40 to 120 atoms): 13 to 307 s each on 16 vCPUs (AMD EPYC, Intel Xeon).", "r²SCAN+rVV10 single point of a slab in our DFT code, 4 runs (80 to 120 atoms): 97 to 891 s each on 60 vCPUs (AMD EPYC, Intel Xeon).", "r²SCAN+rVV10 single point of a slab in our DFT code (40 atoms): 37 s on 16 vCPUs (AMD EPYC)."]}